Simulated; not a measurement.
{"formula": "Cd3PtO2(BO3)2", "space_group": "C2/m", "property": "refractive index and optical absorption", "method": {"name": "r²SCAN by independent particles, moved to HSE06's gap, without excitons, local fields, phonons or spin–orbit coupling", "program": "dft", "known_error": "In our tests on 54 crystals with direct gaps over 1.2 eV, it missed the refractive index measured below the gap by 3% on average, while Abbe numbers were about a quarter too high, and absorption near the edge was often only half the measured."}, "notes": ["If p, d or f levels of Pt form a band edge, spin–orbit coupling mixes them, which can brighten a weak or forbidden transition, though not one that parity forbids, and can shrink the spread between polarisations.", "If this gap lies between the filled and the empty d levels of Pt, excitations within that shell can absorb light far below it.", "The onsets share the error of HSE06's gap. We have no test on such crystals, and in our tests on nine compounds of Pd, Pt or Ir without moments, none an oxide, fluoride or chloride, HSE06 missed the measured gap by 0.3 eV on average, either way.", "Coordinates of k are in the reciprocal axes of the conventional cell.", "The remaining notes are on the crystal's structure and ground state.", "The gap of an oxide of Zn, Cd, In or tetravalent Sn in r²SCAN is often half the real one."], "caution": "Some of these results are doubtful; see the notes after them.", "structure": {"cell": {"a": 17.605, "b": 3.277, "c": 5.648, "beta": 90.54}, "sites": [["Cd", "2a", 0, 0, 0], ["Cd", "4i", 0.186, 0, 0.6962], ["Pt", "2d", 0, 0.5, 0.5], ["B", "4i", 0.3549, 0, 0.81], ["O", "4i", 0.0539, 0, 0.6428], ["O", "4i", 0.3113, 0, 0.6098], ["O", "4i", 0.3293, 0, 0.0346], ["O", "4i", 0.4358, 0, 0.7914]], "relaxed_in": "r²SCAN", "starting_structure": "a guess, made by putting other elements into another crystal's structure, and relaxing or resizing it with learned potentials"}, "values": {"refractive_index_at_long_wavelengths": 2.04, "electronic_permittivity": 4.17, "refractive_index_at_589_nm": 2.1, "refractive_index_at_589_nm_by_polarisation": {"at 29° from a": 2.04, "at 29° from c": 2.13, "along b": 2.15}, "birefringence_at_long_wavelengths": 0.092, "birefringence_at_589_nm": 0.106, "abbe_number": 22, "onset_of_direct_absorption_at_1_per_μm_eV": 3.8, "onset_above_band_gap_eV": 0.42, "onset_of_direct_absorption_at_10_per_μm_eV": 4.39, "direct_absorption_at_589_nm_per_μm": 0, "efficiency_of_an_ideal_solar_cell_0.5_μm_thick_by_direct_absorption_percent": 0.5}, "ground_state": {"method": "r²SCAN", "program": "dft", "energy_above_hull_meV_per_atom": 0, "magnetic_order": "none"}, "notes_on_the_results": {"notes": ["Every transition is moved up by 1.38 eV, which makes the least direct gap 3.38 eV, as in HSE06. That is also its band gap.", "The transition across r²SCAN's least direct gap, at a point near k = (0, 0.51, 0), is forbidden or nearly so: its Kane energy 2|p|²/m is under 0.01 eV. The first transition at that point whose mean Kane energy is 1 eV or more lies 2.93 eV higher.", "Direct absorption that is under 1 per μm, but can still matter in a thick piece, begins at the least direct gap of 3.38 eV.", "Some polarisation reaches 1 per μm at 3.76 eV, and at 3.91 eV all of them do, a spread of 0.14 eV. The first polarisation lies along b and the last at 28° from c, 90° apart.", "Up to 10 eV, the mean ε₂, smoothed by 0.1 eV, has peaks of 5.5 at 5.1 eV, 4.1 at 6.0 eV and 3.3 at 7.9 eV.", "Spin–orbit coupling, which is left out, widens the least direct gap by 0.06 eV, and may move the onsets by as much."]}, "run_times": {"this_property": ["HSE06 single point with band energies (14 atoms, 64 k-points, bands at 5 k-points): 26 s on 16 vCPUs (Intel Xeon).", "r²SCAN single point with independent-particle optics (14 atoms, 135 k-points, 109 bands, k·p interpolation between the k-points): 59 s on 4 vCPUs (Intel Xeon).", "r²SCAN single point with independent-particle optics (14 atoms, 135 k-points, 1 k-point for the optics, 25 empty bands): 22 s on 4 vCPUs (Intel Xeon).", "Together these used 12 vCPU-minutes."]}}